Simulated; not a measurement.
{"step": "Ti(N(CH3)2)2Cl2* → Ti(N(CH3)2)2Cl* + Cl*", "covered_by": "C2H5*, 7 in the cell, or 5.0 a nm²", "face": "Al₃Ti(110)", "about": "Part of a network of reactions for the thermal atomic layer deposition of Al3Ti on itself. The slab was cut from the crystal at rev-vdW-DF2's lattice (a = 3.833, c = 8.610 Å), and is 8.1 Å thick, with its lowest 57% of atoms held and Al outermost. In rev-vdW-DF2 it had the lowest surface energy of 23 endings of 9 low-index faces that aren't polar, each in its smallest cell, at chemical potentials midway between those of the film's equilibria with its two neighbouring solids. In rev-vdW-DF2's tests of this slab with Cl, CO and an adatom, a finer k-mesh than the energies' moved an energy of adsorption by up to 0.03 eV (1.9%), a wider cell (where the site was the same) by 0.007 eV (0.5%), and more held layers by 0.07 eV (4.5%), where the percentages are of those energies' mean size.", "method": "Plane-wave PAW DFT in our DFT code. rev-vdW-DF2 made the structures and vibrations, from starts that learned potentials proposed, and r²SCAN+rVV10, optB88-vdW and RPBE are single points on those structures. optB88-vdW is close kin to rev-vdW-DF2, so their agreement shows little. RPBE has no dispersion, so it binds large fragments too weakly, to the slab and to each other. A star marks what is adsorbed. Energies are electronic, with no zero-point energy unless they say so. PET-MAD ran with D3 dispersion. The slab is Al66Ti18, with its lowest 48 atoms held, in a cell of 1.40 nm² by 30 Å, with a dipole correction. Its k-mesh is 2×2 shifted for structures and 3×3 shifted for energies, which are extrapolated from a Gaussian smearing of 0.2 eV. Each energy had a search for lower electronic states. rev-vdW-DF2's also tested for a magnet, and the other methods have spin only where it found one. In a bond or a structure the slab's atoms are marked (s) and the layer's (l), and z is from the slab's highest atom under the layer alone. Atoms count as bonded within 1.22 times the sum of their covalent radii plus 0.1 Å, and hollows of different stacking aren't told apart. Wavenumbers are with the slab held still, so by the reduced mass the stretch of a bond to one of its atoms is too low, by up to about half where that atom is much the lighter. The layer is held still too, so the stretch of a heavy atom's bond to one of its light atoms can be several times too low. The layer's copies are spectators, and whatever the equation names is added to them. Every structure has that same count, which stay whole on the slab but are arranged anew, and its energy is taken against the layer alone, as its own search arranged it, which needn't be the lowest way. What is added can squeeze the spectators into the rest of a small cell, which can cost more than on a wide face at this coverage. Only a metal atom that is added, bare or in a complex, may bond to spectators, and not if one of its ligands is their like. Any other bond to one counts as another species, and so as another step. Whether such a layer would form, or last at a process's temperature, isn't tested here. Each reactant and product is at its lowest found, in a cell of its own with the whole layer. But Ti(N(CH3)2)2Cl2* was sought by landing the free molecule, so a lower form may lie behind a barrier. A path may pass through such a form, and the values still count from the given one.", "the_layer_alone_in_rev-vdW-DF2": {"copies_by_their_bonds": {"C to 1 Al": 7}}, "search": "The learned potential PET-MAD began 18 scans and 40 guesses with the bonds half made, tried tops in 64 further arrangements of the spectators, and refined the lowest. DFT tried 2 of its lowest paths, and a lower one may exist. Moves between sites, of the spectators too, are taken to be faster than the step.", "known_errors": ["Against 15 barriers of small molecules on Ru, Rh, Ir and NiAl, derived from measurements (three are those of functionals that match molecular beams, one of them RPBE), the mean absolute error was 0.41 eV (46% of the mean size) in rev-vdW-DF2, 0.50 (55%) in r²SCAN+rVV10, 0.35 (39%) in optB88-vdW and 0.16 (18%) in RPBE. On average rev-vdW-DF2 put the 7 from the gas 0.56 eV (77%) too low, the 5 splittings on the surface 0.29 eV (31%) too low and the 3 recombinations 0.28 eV (22%) too high. In rev-vdW-DF2, 29 differences between them of over 0.2 eV (0.87 on average) were 58% off, and 86% had the right sign. So rev-vdW-DF2 missed our pass mark (0.2 eV and 25%, with differences under 50% off and 85% right in sign). RPBE met it. Trends between faces are barely tested. No measured case had a halogen, a precursor or a large ligand, or was on Mo or a silicide.", "In all 26 whole reactions that were checked against tabulated enthalpies (of metal halides, carbonyls and RuO₄), all four methods put the way from the gaseous precursor to the film too far uphill, by a mean 1.6 to 1.9 eV a molecule (47% to 57% of the mean size). Their spread doesn't show this error, and how it's shared among the steps is unknown.", "That check is of clean faces. Among spectators only two values were checked, water's binding among O on Ru and CO's barrier to burning among O on Rh (with 0.44 of a layer, against the measured 0.5), and the mean absolute error was 0.18 eV (20% of the mean size) in rev-vdW-DF2, 0.33 (37%) in r²SCAN+rVV10, 0.18 (21%) in optB88-vdW and 0.27 (30%) in RPBE. These are too few for a pass.", "A lower arrangement may exist. A fragment that is no step's reactant has seldom had such a start.", "Of 161 random states and tops on covered faces, a search twice as long from another seed found one lower by over 0.1 eV for 29 (18%), by 1.12 eV at most, and only a higher one for 25. It found one for 1 of the 2 that had none.", "In 14 random cases with no spin in the narrower cells, VASP's r²SCAN+rVV10 gave the saddles' heights over their two ends within 0.008 eV of this program's on average (1.0% of their mean size), and 0.04 eV at worst."], "outcome": "On the lowest proposed path DFT couldn't converge this step's saddle, so the barrier is only an estimate, which may be too high or too low. The top is no stationary point: DFT relaxed it with its reacting coordinates held where PET-MAD's path was highest, and with springs on any other bond within the adsorbate that was about to part. Its distances from the slab were held too, as a first relaxation slid away from that point or was otherwise unsound. ", "top_above_the_reactants_eV": {"clean": {"rev-vdW-DF2": 0.53, "r²SCAN+rVV10": 0.5, "optB88-vdW": 0.52, "RPBE": 0.4}}, "top_above_the_free_molecule_eV": {"clean": {"rev-vdW-DF2": -1.65, "r²SCAN+rVV10": -1.81, "optB88-vdW": -1.71, "RPBE": 0.23}}, "in_rev-vdW-DF2": {"apart": {"Ti(N(CH3)2)2Cl2*": "it lies clear of the slab"}, "at_the_top": {"bonds_to_the_slab_Å": {"Cl20–Al(s)": [2.33]}, "own_bonds_Å": {"Ti1–N6": 1.88, "C2–N6": 1.46, "N6–C7": 1.46, "Ti1–N15": 1.88, "C11–N15": 1.45, "N15–C16": 1.46, "Ti1–Cl21": 2.26}, "bader_charge_e": "not given, as its basins were doubtful", "work_function_eV": {"the_layer_alone": 4.43, "with_it": 3.65}, "wavenumbers_cm-1": "15 49 56 62 75 89 101 105 111 123 142 157 168 177 188 199 202 219 233 264 305 325 343 364 402 567 583 933 937 1035 1041 1045 1049 1097 1100 1114 1144 1234 1240 1384 1389 1407 1410 1414 1419 1429 1434 1437 1445 1455 1458 2880 2884 2886 2890 2923 2933 2938 2963 3003 3012 3041 3060", "to_the_nearest_spectators_Å": ["Ti1–C(l) 2.48", "Ti1–C(l) 2.50", "Ti1–H(l) 2.12", "H8–H(l) 2.04", "H17–H(l) 2.23"]}}, "notes": ["Ti(N(CH3)2)2Cl2* is bound differently on the clean face (Ti to 4 Al and 1 Ti; N to 1 Al (×2); Cl to 1 Al (×2)), so the two faces' values are of unlike states.", "The two faces' tops are bound in unlike ways, so their difference includes a change of path.", "In RPBE the reactant lies above the free molecule at this structure, so barriers and rates from that state mean little there."], "doubts": ["Some of these results are doubtful; see the notes after them."], "notes_on_the_results": {"doubts": ["The clean face's top has a moment in r²SCAN+rVV10 that differs from rev-vdW-DF2's by over 2 μB, so that energy may include the slab's own magnetism."]}, "run_times": ["a search for a fragment's layers with the learned potential PET-MAD (182 atoms): 11,547 s on 16 vCPUs (AMD EPYC).", "anneals by molecular dynamics, and relaxations with a learned potential, and not DFT (133 atoms): 86 s on one shared H100.", "relaxations with a learned potential, and not DFT (133 atoms): 2 s on one shared H100.", "rev-vdW-DF2 relaxation of a slab in our DFT code, 5 runs (133 atoms): 88 to 563 s each on 16 vCPUs (AMD EPYC, Intel Xeon).", "rev-vdW-DF2 single point on a slab in our DFT code, with a search for lower electronic states, 4 runs (133 to 154 atoms): 40 to 393 s each on 16 vCPUs (AMD EPYC, Intel Xeon).", "a search for a fragment's poses with the learned potential PET-MAD (105 atoms): 1,803 s on 16 vCPUs (Intel Xeon).", "a search for a step's saddles with the learned potential PET-MAD, 2 runs (105 to 154 atoms): 518 to 3,253 s each on 16 vCPUs (AMD EPYC, Intel Xeon).", "a search for a fragment's poses among spectators with the learned potential PET-MAD (154 atoms): 906 s on 16 vCPUs (AMD EPYC).", "rev-vdW-DF2 search for a saddle and its ends in our DFT code, with the learned potential PET-MAD choosing the steps, 2 runs (154 atoms): 3,432 to 6,026 s each on 16 vCPUs (AMD EPYC, Intel Xeon).", "r²SCAN+rVV10 single point on a slab in our DFT code, with a search for lower electronic states, 2 runs (133 to 154 atoms): 284 to 431 s each on 16 vCPUs (Intel Xeon).", "optB88-vdW single point on a slab in our DFT code, with a search for lower electronic states, 2 runs (133 to 154 atoms): 98 to 140 s each on 16 vCPUs (Intel Xeon).", "RPBE single point on a slab in our DFT code, with a search for lower electronic states, 2 runs (133 to 154 atoms): 42 to 74 s each on 16 vCPUs (AMD EPYC, Intel Xeon).", "rev-vdW-DF2 relaxation of a held top in our DFT code, with the learned potential PET-MAD choosing the steps (154 atoms): 150 s on 16 vCPUs (Intel Xeon).", "rev-vdW-DF2 force constants of an adsorbate by finite differences in our DFT code, 4 runs (154 atoms): 809 to 973 s each on 16 vCPUs (Intel Xeon)."]}